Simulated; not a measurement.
{"formula": "Fe3Sb4O6F6", "space_group": "R3m", "property": "piezoelectric response", "method": {"name": "r²SCAN+U (U = 2.5 eV on Fe), from the Berry phases and stresses of strained cells, the Born charges and the vibrations at Γ, at 0 K", "program": "dft", "known_error": "In our tests of r²SCAN on three crystals like wurtzite, d₃₃ was 2 to 20% from the measured one, and a soft crystal's coefficients, or those whose electrons' and atoms' parts largely cancel, can be much further off; none of those tests was on a magnet."}, "notes": ["The values leave out spin–orbit coupling.", "The remaining notes are on the crystal's structure and ground state.", "In our tests on oxides, the gap in r²SCAN with a U missed measured ones by 0.5 eV on average, and was about as often too wide as too narrow.", "r²SCAN+U can choose the wrong magnetic order, or give one to a crystal that really has none.", "With a U, an order of the d orbitals can distort a crystal far more than it really does."], "values": {"largest_longitudinal_e_C_per_m2": null, "largest_longitudinal_d_pC_per_N": null, "largest_shear_d_pC_per_N": null, "size_of_hydrostatic_d_pC_per_N": null, "largest_longitudinal_g_mV_m_per_N": null, "largest_thickness_coupling_k2_percent": null, "largest_shear_thickness_coupling_k2_percent": null, "largest_clamped_film_e31f_C_per_m2": null, "largest_harvesting_figure_GPa": null, "e_C_per_m2": null, "d_pC_per_N": null}, "structure": {"cell": {"a": 11.791, "c": 7.104}, "sites": [["Fe", "9b", 0.1654, 0.8346, 0], ["Sb", "3a", 0, 0, 0.9845], ["Sb", "9b", 0.1043, 0.8957, 0.5598], ["O", "9b", 0.0813, 0.9187, 0.8322], ["O", "9b", 0.2519, 0.7481, 0.1675], ["F", "18c", 0.001, 0.2546, 0.1714]], "relaxed_in": "r²SCAN+U (U = 2.5 eV on Fe)", "starting_structure": "a calculated one from the Open Quantum Materials Database"}, "ground_state": {"method": "r²SCAN+U", "program": "dft", "energy_above_hull_meV_per_atom": 7, "magnetic_order": "antiferromagnetic"}, "notes_on_the_results": {"notes": ["No reliable coefficients were found. A vibration at Γ is imaginary, at 448i cm⁻¹, so in r²SCAN+U the crystal would distort, unless zero-point motion or heat holds it. The response to a strain is given only at a minimum. That vibration's kinetic energy is 100% F. Moving the atoms along the vibration at 448i cm⁻¹ would lower the space group to R3.", "The remaining notes are on the crystal's structure and ground state.", "The crystal's relaxation began in space group I-43m with 19 atoms in the primitive cell, and didn't keep that symmetry."]}, "run_times": {"this_property": ["r²SCAN+U finite-difference Γ-point phonons with their ground state (38 atoms, 54 k-points, spin-polarised): 2.3 h on 16 vCPUs (AMD EPYC).", "r²SCAN+U single point with Berry-phase polarisation, 25 runs (38 atoms, 5×5×5 k-mesh, spin-polarised): 4.3 to 17 min each on 32 vCPUs (AMD EPYC), summing to 4.5 h.", "HSE06 single point (38 atoms, 3×3×3 k-mesh, spin-polarised): 15 min on 16 vCPUs (AMD EPYC).", "HSE06 DFPT permittivity and Born charges with their ground state (38 atoms, 3×3×3 k-mesh, spin-polarised): 96 min on 32 vCPUs (AMD EPYC).", "Together these used 237 vCPU-hours."]}}